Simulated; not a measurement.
{"formula": "ZrTaAg", "space_group": "P4/nmm", "property": "relaxed structure and formation energy", "method": {"name": "r²SCAN", "program": "dft", "known_error": "On alloys and other crystals with few anions or none in our tests, it missed measured formation enthalpies by 0.05 eV per atom and volumes by 1.5% on average. Its competing phases and elements may have used any of our builds. Put on one zero, their energies agreed within 0.13 meV per atom in nine of ten, but about one magnetic run in fifty ended in another state."}, "notes": ["A learned potential took the relaxation's first steps, and DFT finished it. No distortion of lower symmetry was looked for, except any that an order of spins or orbitals brings, so the crystal may be unstable against one.", "The values with spin–orbit coupling rest on a further run, with no atom moved. All the others leave it out.", "The hull is built from a list of measured and predicted phases of these elements, in the same method. Most of those were relaxed by a learned potential and then loosely by DFT, which in a few left the potential's cell as it was.", "In our tests the cohesive energies of 22 transition metals missed by 0.4 eV per atom on average, and a compound carries its elements' errors in proportion.", "The states at the Fermi level are averaged over about 0.1 eV.", "The formation energy is relative to ω-Zr (lower in r²SCAN than its usual form), bcc Ta and fcc Ag.", "Our list of phases has no other structure of this formula, so none was compared."], "structure": {"origin_choice": 2, "cell": {"a": 3.422, "c": 9.835}, "sites": [["Zr", "2c", 0.25, 0.25, 0.2463], ["Ta", "2c", 0.25, 0.25, 0.5757], ["Ag", "2c", 0.25, 0.25, 0.9241]], "relaxed_in": "r²SCAN", "before_relaxation": {"source": "a calculated one from the Alexandria database", "space_group": "P4/nmm", "origin_choice": 2, "cell": {"a": 3.435, "c": 9.931}, "sites": [["Zr", "2c", 0.25, 0.25, 0.2482], ["Ta", "2c", 0.25, 0.25, 0.5756], ["Ag", "2c", 0.25, 0.25, 0.9229]]}}, "values": {"formation_energy_eV_per_atom": -0.046, "energy_above_hull_meV_per_atom": 39, "cohesive_energy_eV_per_atom": 5.55, "band_gap_eV": 0.0, "states_at_fermi_level_per_eV_per_atom": 0.86, "unenhanced_sommerfeld_coefficient_mJ_per_K2_per_mol_of_atoms": 2.02, "density_g_per_cm3": 10.96, "volume_Å3_per_atom": 19.2, "magnetic_order": "none", "formation_energy_with_spin_orbit_eV_per_atom": -0.046, "band_gap_with_spin_orbit_eV": 0.0, "states_at_fermi_level_with_spin_orbit_per_eV_per_atom": 0.88, "dimensions_of_bonding": 3, "is_polar": false, "nearest_neighbours_Å": {"Ag–Ag": 2.84, "Ta–Ta": 2.84, "Zr–Ag": 2.94}, "neighbours": {"Zr": "5 Ag (4 at 2.94 and 1 at 3.17 Å), 5 Ta (4 at 2.99 and 1 at 3.24 Å) and 4 Zr at 3.42 Å", "Ta": "8 Ta (4 at 2.84 and 4 at 3.42 Å), 5 Zr (4 at 2.99 and 1 at 3.24 Å) and 1 Ag at 3.43 Å", "Ag": "4 Ag at 2.84 Å, 5 Zr (4 at 2.94 and 1 at 3.17 Å) and 1 Ta at 3.43 Å [4 more Ag at 3.42 Å]"}, "lowest_mixture_of_other_formulas": [{"formula": "ZrAg", "space_group": "P4/nmm", "share_of_atoms": 0.667, "formation_energy_eV_per_atom": -0.123, "structure_is_from": "the Materials Project"}, {"formula": "Ta", "space_group": "P-42_1m", "share_of_atoms": 0.333, "formation_energy_eV_per_atom": -0.01, "lies_below_the_elements_reference": true, "structure_is_from": "the Materials Project"}], "energy_above_that_mixture_meV_per_atom": 39}, "notes_on_the_results": {"notes": ["No lower state came from starting with parallel or opposed spins."]}, "run_times": {"relaxation_and_ground_state": ["The learned potential PET-MAD, first guess at the structure, which DFT may not use (6 atoms): 18 s on 4 vCPUs (AMD EPYC).", "r²SCAN single point, 16 runs: from 7 s (6 atoms, 288 k-points, light settings) to 32 s (12 atoms, 144 k-points, spin-polarised, light settings) on 4 vCPUs (AMD EPYC), summing to 4.4 min.", "r²SCAN single point (12 atoms, 144 k-points, spin-polarised, light settings): 12 s on 16 vCPUs (AMD EPYC).", "r²SCAN relaxation (6 atoms, 324 k-points, 5 steps): 15 s on 4 vCPUs (AMD EPYC).", "r²SCAN single point with band energies (6 atoms, 384 k-points, bands at 196 k-points): 14 s on 4 vCPUs (AMD EPYC).", "r²SCAN single point with density of states (6 atoms, 144 k-points, 1,152-point k-mesh for the density of states): 16 s on 4 vCPUs (AMD EPYC).", "r²SCAN+SOC single point with density of states (6 atoms, 144 k-points, 1,152-point k-mesh for the density of states): 14 s on 16 vCPUs (AMD EPYC).", "Together these used 29 vCPU-minutes."]}}